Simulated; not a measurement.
{"formula": "Y4Te3Se", "space_group": "R-3m", "property": "orbital make-up of the electronic states", "method": {"name": "r²SCAN+rVV10, with Löwdin's projections of the states", "program": "our DFT code", "known_error": "In our tests on 61 crystals, our DFT code and VASP agreed within 0.05 eV on a centre and 1 point on a share nine times in ten, but another choice of orbitals often changes a share by 10 to 60% of itself, and typically moves a centre by 0.1 eV, or by 0.3 for an early metal's d and 0.7 for a metal's p."}, "notes": ["Our DFT code projects the states on free atoms' orbitals, made orthogonal by Löwdin's method, and our own script averages over energy, so counts and shares are approximate.", "A shell's centre is the mean energy of the middle 80% of its filled states, over all its element's atoms, and its marks are the means around their 10% and 90% points. Its count includes its share of the bonds, so a formally empty shell has one too.", "Energies are from the Fermi level, and states are counted down to −17 eV. A shell may have gaps between its marks, so its centre is a mean and needn't be a level. Weight in a distant band can pull a mark far out, and the centre too.", "Densities of states are of both spins, and are converged to about 5%, except beside narrow peaks and in dips. Those at the Fermi level are averaged over about 0.1 eV, so beside a steep edge they take in its tail.", "The rest of the states lies in shells that aren't named, such as most elements' outer s, or in no orbital, as between the atoms. Most metals' empty p shells aren't projected on, so their neighbours' counts and shares take in part of that weight.", "The d shell of Y is wide enough to take in part of the neighbours' states, so its weight in the filled states and at the Fermi level can be too high.", "These states are calculated without spin–orbit coupling, which would split Se 4p and Te 5p."], "values": {"filled_shells": {"Y 4d": {"electrons_per_atom": 2.3, "centre_eV": null, "lower_mark_eV": null, "upper_mark_eV": -0.3}, "Te 5s": {"electrons_per_atom": 1.6, "centre_eV": -12.95, "lower_mark_eV": -13.3, "upper_mark_eV": -12.6}, "Te 5p": {"electrons_per_atom": 4.5, "centre_eV": -4.61, "lower_mark_eV": -5.9, "upper_mark_eV": -3.5}, "Se 4p": {"electrons_per_atom": 4.5, "centre_eV": -5.39, "lower_mark_eV": -6.3, "upper_mark_eV": -4.3}}, "states_at_the_fermi_level_per_eV_per_atom": 0.42, "mean_states_per_eV_per_atom_in_ranges_from_the_fermi_level": {"−1.5 to 0 eV": 0.31, "−0.3 to 0 eV": 0.43, "0 to 0.3 eV": 0.52, "0 to 1.5 eV": 0.84}, "shares_at_the_fermi_level_percent": {"Y 4d": 84, "Te 5p": 6, "Se 4p": 1, "Te 5s": 1, "the rest": 8}, "states_at_the_fermi_level_per_eV_per_atom_of_its_element": {"Y 4d": 0.71, "Te 5s": 0.006, "Te 5p": 0.067, "Se 4p": 0.037}}, "structure": {"cell": {"a": 4.261, "c": 42.146}, "sites": [["Y", "6c", 0, 0, 0.1321], ["Y", "6c", 0, 0, 0.3746], ["Te", "3a", 0, 0, 0], ["Te", "6c", 0, 0, 0.2471], ["Se", "3b", 0, 0, 0.5]], "relaxed_in": "r²SCAN+rVV10", "starting_structure": "a calculated one from the Alexandria database"}, "ground_state": {"method": "r²SCAN+rVV10", "program": "our DFT code", "energy_above_hull_meV_per_atom": 45, "magnetic_order": "none"}, "notes_on_the_results": {"notes": ["Part of Y 4d lies far down, among the s bands, which pull its lower mark down to −9.4 eV, and can pull its centre too, which comes out at −3.45 eV, so neither is given as a value.", "Within 1.5 eV of the Fermi level the density of states, per eV and atom and averaged over about 0.1 eV, is highest (1.36) at the upper end of that range. Within 1.5 eV of the Fermi level it is lowest (0.13) at the lower end of that range."]}, "run_times": {"this_property": ["Our DFT code, r²SCAN+rVV10 single point with density of states (8 atoms, 10×10×10 k-mesh, 18×18×18 k-mesh for the density of states): 73 s on 16 vCPUs (Intel Xeon)."]}}